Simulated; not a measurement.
{"series": "dissociative adsorption, as the face changes (reaction: SiH₃CH₃(g) → SiH₃* + CH₃*; crystal: Ge; cover of the other sites: H)", "what_changes": "the face", "about": "These values are gathered from the members' own records, and the series may have further members that aren't given here. A pair of members is compared in the methods that have both. The methods disagree on it if two put it in opposite orders, each by more than any stated margin, and it's otherwise too close to tell if one is within that margin. Signs are counted likewise. A percentage is null where the mean size is within the margin. Agreement between methods doesn't show that they're right.", "quantities": [{"quantity": "the barrier from the lowest earlier minimum on the surface to the saddle, in eV", "methods_and_checks": ["Plane-wave PAW DFT on slabs in the DFT code, with no zero-point terms. A learned potential proposed the structures, r²SCAN+rVV10 converged them, and any other method is a single point on those. This sort of step missed our check against measurements. Against 3 measured activation energies of hydrides' and HCl's sticking on Si(001) and Ge(001), with zero-point terms added and the lowest of our mechanisms for each, r²SCAN+rVV10 was off by 0.33 eV on average (98% of their mean size), and too low in each. On the same structures the error was 0.26 eV (77%) in HSE06-D3(BJ), 0.21 eV (62%) in rev-vdW-DF2, 0.19 eV (57%) in RPBE. An apparent activation energy of sticking is only a rough measure of the saddle's energy from the gas. RPBE has no dispersion term, so can put a state that dispersion binds, as it does a large adsorbed molecule, far too high. The methods' agreement is therefore also counted without it. A value “on a cluster” is a hybrid's on the slab, corrected to the named method on a cluster that is cut from it, and so isn't independent of that hybrid's."], "members": [{"member": "(001)-2×1, at the two atoms of one dimer (bare Ge and bare Ge)", "r²SCAN+rVV10": 1.49, "HSE06-D3(BJ)": 1.55, "rev-vdW-DF2": 1.59, "RPBE": 1.56, "ωB97M-V on a cluster": 1.67}, {"member": "(110), at two bonded surface atoms (bare Ge and bare Ge)", "r²SCAN+rVV10": 1.62, "CCSD(T) on a cluster": 1.73, "HSE06-D3(BJ)": 1.65, "rev-vdW-DF2": 1.69, "RPBE": 1.87, "ωB97M-V on a cluster": 1.73}], "agreement": {"margin": 0.03, "all methods but RPBE and ωB97M-V on a cluster and CCSD(T) on a cluster": {"on_each_member's_sign": {"agree": 2, "disagree": 0}, "on_each_pair's_order": {"agree": 1, "disagree": 0}}, "all methods": {"on_each_member's_sign": {"agree": 2, "disagree": 0}, "on_each_pair's_order": {"agree": 1, "disagree": 0}}, "HSE06-D3(BJ) against r²SCAN+rVV10": {"on_each_member's_sign": {"agree": 2, "disagree": 0}, "on_each_pair's_order": {"agree": 1, "disagree": 0}, "mean_difference": 0.045, "mean_absolute_difference_as_percent_of_the_mean_size": 2.9, "mean_absolute_difference_in_changes_between_members_as_percent_of_their_mean_size": 23.1}, "rev-vdW-DF2 against r²SCAN+rVV10": {"on_each_member's_sign": {"agree": 2, "disagree": 0}, "on_each_pair's_order": {"agree": 1, "disagree": 0}, "mean_difference": 0.085, "mean_absolute_difference_as_percent_of_the_mean_size": 5.5, "mean_absolute_difference_in_changes_between_members_as_percent_of_their_mean_size": 23.1}, "RPBE against r²SCAN+rVV10": {"on_each_member's_sign": {"agree": 2, "disagree": 0}, "on_each_pair's_order": {"agree": 1, "disagree": 0}, "mean_difference": 0.16, "mean_absolute_difference_as_percent_of_the_mean_size": 10.3, "mean_absolute_difference_in_changes_between_members_as_percent_of_their_mean_size": 138.5}, "ωB97M-V on a cluster against r²SCAN+rVV10": {"on_each_member's_sign": {"agree": 2, "disagree": 0}, "on_each_pair's_order": {"agree": 1, "disagree": 0}, "mean_difference": 0.145, "mean_absolute_difference_as_percent_of_the_mean_size": 9.3, "mean_absolute_difference_in_changes_between_members_as_percent_of_their_mean_size": 53.8}}}, {"quantity": "the largest rise on the whole way from the reactants to the products, any desorption included, in eV", "methods_and_checks": ["Plane-wave PAW DFT on slabs in the DFT code, with no zero-point terms. A learned potential proposed the structures, r²SCAN+rVV10 converged them, and any other method is a single point on those. This sort of step missed our check against measurements. Against 3 measured activation energies of hydrides' and HCl's sticking on Si(001) and Ge(001), with zero-point terms added and the lowest of our mechanisms for each, r²SCAN+rVV10 was off by 0.33 eV on average (98% of their mean size), and too low in each. On the same structures the error was 0.26 eV (77%) in HSE06-D3(BJ), 0.21 eV (62%) in rev-vdW-DF2, 0.19 eV (57%) in RPBE. An apparent activation energy of sticking is only a rough measure of the saddle's energy from the gas. RPBE has no dispersion term, so can put a state that dispersion binds, as it does a large adsorbed molecule, far too high. The methods' agreement is therefore also counted without it. A value “on a cluster” is a hybrid's on the slab, corrected to the named method on a cluster that is cut from it, and so isn't independent of that hybrid's."], "members": [{"member": "(001)-2×1, at the two atoms of one dimer (bare Ge and bare Ge)", "r²SCAN+rVV10": 1.49, "HSE06-D3(BJ)": 1.55, "rev-vdW-DF2": 1.59, "RPBE": 1.73, "ωB97M-V on a cluster": 1.67}, {"member": "(110), at two bonded surface atoms (bare Ge and bare Ge)", "r²SCAN+rVV10": 1.62, "CCSD(T) on a cluster": 1.73, "HSE06-D3(BJ)": 1.65, "rev-vdW-DF2": 1.69, "RPBE": 2.05, "ωB97M-V on a cluster": 1.73}], "agreement": {"margin": 0.03, "all methods but RPBE and ωB97M-V on a cluster and CCSD(T) on a cluster": {"on_each_member's_sign": {"agree": 2, "disagree": 0}, "on_each_pair's_order": {"agree": 1, "disagree": 0}}, "all methods": {"on_each_member's_sign": {"agree": 2, "disagree": 0}, "on_each_pair's_order": {"agree": 1, "disagree": 0}}, "HSE06-D3(BJ) against r²SCAN+rVV10": {"on_each_member's_sign": {"agree": 2, "disagree": 0}, "on_each_pair's_order": {"agree": 1, "disagree": 0}, "mean_difference": 0.045, "mean_absolute_difference_as_percent_of_the_mean_size": 2.9, "mean_absolute_difference_in_changes_between_members_as_percent_of_their_mean_size": 23.1}, "rev-vdW-DF2 against r²SCAN+rVV10": {"on_each_member's_sign": {"agree": 2, "disagree": 0}, "on_each_pair's_order": {"agree": 1, "disagree": 0}, "mean_difference": 0.085, "mean_absolute_difference_as_percent_of_the_mean_size": 5.5, "mean_absolute_difference_in_changes_between_members_as_percent_of_their_mean_size": 23.1}, "RPBE against r²SCAN+rVV10": {"on_each_member's_sign": {"agree": 2, "disagree": 0}, "on_each_pair's_order": {"agree": 1, "disagree": 0}, "mean_difference": 0.335, "mean_absolute_difference_as_percent_of_the_mean_size": 21.5, "mean_absolute_difference_in_changes_between_members_as_percent_of_their_mean_size": 146.2}, "ωB97M-V on a cluster against r²SCAN+rVV10": {"on_each_member's_sign": {"agree": 2, "disagree": 0}, "on_each_pair's_order": {"agree": 1, "disagree": 0}, "mean_difference": 0.145, "mean_absolute_difference_as_percent_of_the_mean_size": 9.3, "mean_absolute_difference_in_changes_between_members_as_percent_of_their_mean_size": 53.8}}}, {"quantity": "the saddle's energy from the gas, in eV", "methods_and_checks": ["Plane-wave PAW DFT on slabs in the DFT code, with no zero-point terms. A learned potential proposed the structures, r²SCAN+rVV10 converged them, and any other method is a single point on those. This sort of step missed our check against measurements. Against 3 measured activation energies of hydrides' and HCl's sticking on Si(001) and Ge(001), with zero-point terms added and the lowest of our mechanisms for each, r²SCAN+rVV10 was off by 0.33 eV on average (98% of their mean size), and too low in each. On the same structures the error was 0.26 eV (77%) in HSE06-D3(BJ), 0.21 eV (62%) in rev-vdW-DF2, 0.19 eV (57%) in RPBE. An apparent activation energy of sticking is only a rough measure of the saddle's energy from the gas. RPBE has no dispersion term, so can put a state that dispersion binds, as it does a large adsorbed molecule, far too high. The methods' agreement is therefore also counted without it. A value “on a cluster” is a hybrid's on the slab, corrected to the named method on a cluster that is cut from it, and so isn't independent of that hybrid's."], "members": [{"member": "(001)-2×1, at the two atoms of one dimer (bare Ge and bare Ge)", "r²SCAN+rVV10": 1.0, "HSE06-D3(BJ)": 0.94, "rev-vdW-DF2": 1.15, "RPBE": 1.73, "ωB97M-V on a cluster": 1.1}, {"member": "(110), at two bonded surface atoms (bare Ge and bare Ge)", "r²SCAN+rVV10": 1.21, "CCSD(T) on a cluster": 1.29, "HSE06-D3(BJ)": 1.09, "rev-vdW-DF2": 1.33, "RPBE": 2.05, "ωB97M-V on a cluster": 1.25}], "agreement": {"margin": 0.03, "all methods but RPBE and ωB97M-V on a cluster and CCSD(T) on a cluster": {"on_each_member's_sign": {"agree": 2, "disagree": 0}, "on_each_pair's_order": {"agree": 1, "disagree": 0}}, "all methods": {"on_each_member's_sign": {"agree": 2, "disagree": 0}, "on_each_pair's_order": {"agree": 1, "disagree": 0}}, "HSE06-D3(BJ) against r²SCAN+rVV10": {"on_each_member's_sign": {"agree": 2, "disagree": 0}, "on_each_pair's_order": {"agree": 1, "disagree": 0}, "mean_difference": -0.09, "mean_absolute_difference_as_percent_of_the_mean_size": 8.1, "mean_absolute_difference_in_changes_between_members_as_percent_of_their_mean_size": 28.6}, "rev-vdW-DF2 against r²SCAN+rVV10": {"on_each_member's_sign": {"agree": 2, "disagree": 0}, "on_each_pair's_order": {"agree": 1, "disagree": 0}, "mean_difference": 0.135, "mean_absolute_difference_as_percent_of_the_mean_size": 12.2, "mean_absolute_difference_in_changes_between_members_as_percent_of_their_mean_size": 14.3}, "RPBE against r²SCAN+rVV10": {"on_each_member's_sign": {"agree": 2, "disagree": 0}, "on_each_pair's_order": {"agree": 1, "disagree": 0}, "mean_difference": 0.785, "mean_absolute_difference_as_percent_of_the_mean_size": 71.0, "mean_absolute_difference_in_changes_between_members_as_percent_of_their_mean_size": 52.4}, "ωB97M-V on a cluster against r²SCAN+rVV10": {"on_each_member's_sign": {"agree": 2, "disagree": 0}, "on_each_pair's_order": {"agree": 1, "disagree": 0}, "mean_difference": 0.07, "mean_absolute_difference_as_percent_of_the_mean_size": 6.3, "mean_absolute_difference_in_changes_between_members_as_percent_of_their_mean_size": 28.6}}}, {"quantity": "the adsorption energy, in eV", "methods_and_checks": ["Plane-wave PAW DFT on slabs in the DFT code, with no zero-point terms. A learned potential proposed the structures, r²SCAN+rVV10 converged them, and any other method is a single point on those. This sort of step missed our check against measurements. Against 3 measured activation energies of hydrides' and HCl's sticking on Si(001) and Ge(001), with zero-point terms added and the lowest of our mechanisms for each, r²SCAN+rVV10 was off by 0.33 eV on average (98% of their mean size), and too low in each. On the same structures the error was 0.26 eV (77%) in HSE06-D3(BJ), 0.21 eV (62%) in rev-vdW-DF2, 0.19 eV (57%) in RPBE. An apparent activation energy of sticking is only a rough measure of the saddle's energy from the gas. RPBE has no dispersion term, so can put a state that dispersion binds, as it does a large adsorbed molecule, far too high. The methods' agreement is therefore also counted without it. A value “on a cluster” is a hybrid's on the slab, corrected to the named method on a cluster that is cut from it, and so isn't independent of that hybrid's."], "members": [{"member": "(001)-2×1, at the two atoms of one dimer (bare Ge and bare Ge)", "r²SCAN+rVV10": -0.49, "HSE06-D3(BJ)": -0.61, "rev-vdW-DF2": -0.44, "RPBE": 0.17, "ωB97M-V on a cluster": -0.57}, {"member": "(110), at two bonded surface atoms (bare Ge and bare Ge)", "r²SCAN+rVV10": -0.42, "CCSD(T) on a cluster": -0.44, "HSE06-D3(BJ)": -0.55, "rev-vdW-DF2": -0.36, "RPBE": 0.18, "ωB97M-V on a cluster": -0.49}], "agreement": {"margin": 0.03, "all methods but RPBE and ωB97M-V on a cluster and CCSD(T) on a cluster": {"on_each_member's_sign": {"agree": 2, "disagree": 0}, "on_each_pair's_order": {"agree": 1, "disagree": 0}}, "all methods": {"on_each_member's_sign": {"agree": 0, "disagree": 2}, "on_each_pair's_order": {"agree": 0, "disagree": 0, "too_close_to_tell": 1}}, "HSE06-D3(BJ) against r²SCAN+rVV10": {"on_each_member's_sign": {"agree": 2, "disagree": 0}, "on_each_pair's_order": {"agree": 1, "disagree": 0}, "mean_difference": -0.125, "mean_absolute_difference_as_percent_of_the_mean_size": 27.5, "mean_absolute_difference_in_changes_between_members_as_percent_of_their_mean_size": 14.3}, "rev-vdW-DF2 against r²SCAN+rVV10": {"on_each_member's_sign": {"agree": 2, "disagree": 0}, "on_each_pair's_order": {"agree": 1, "disagree": 0}, "mean_difference": 0.055, "mean_absolute_difference_as_percent_of_the_mean_size": 12.1, "mean_absolute_difference_in_changes_between_members_as_percent_of_their_mean_size": 14.3}, "RPBE against r²SCAN+rVV10": {"on_each_member's_sign": {"agree": 0, "disagree": 2}, "on_each_pair's_order": {"agree": 0, "disagree": 0, "too_close_to_tell": 1}, "mean_difference": 0.63, "mean_absolute_difference_as_percent_of_the_mean_size": 138.5, "mean_absolute_difference_in_changes_between_members_as_percent_of_their_mean_size": 85.7}, "ωB97M-V on a cluster against r²SCAN+rVV10": {"on_each_member's_sign": {"agree": 2, "disagree": 0}, "on_each_pair's_order": {"agree": 1, "disagree": 0}, "mean_difference": -0.075, "mean_absolute_difference_as_percent_of_the_mean_size": 16.5, "mean_absolute_difference_in_changes_between_members_as_percent_of_their_mean_size": 14.3}}}, {"quantity": "the reaction energy, in eV", "methods_and_checks": ["Plane-wave PAW DFT on slabs in the DFT code, with no zero-point terms. A learned potential proposed the structures, r²SCAN+rVV10 converged them, and any other method is a single point on those. This sort of step missed our check against measurements. Against 3 measured activation energies of hydrides' and HCl's sticking on Si(001) and Ge(001), with zero-point terms added and the lowest of our mechanisms for each, r²SCAN+rVV10 was off by 0.33 eV on average (98% of their mean size), and too low in each. On the same structures the error was 0.26 eV (77%) in HSE06-D3(BJ), 0.21 eV (62%) in rev-vdW-DF2, 0.19 eV (57%) in RPBE. An apparent activation energy of sticking is only a rough measure of the saddle's energy from the gas. RPBE has no dispersion term, so can put a state that dispersion binds, as it does a large adsorbed molecule, far too high. The methods' agreement is therefore also counted without it. A value “on a cluster” is a hybrid's on the slab, corrected to the named method on a cluster that is cut from it, and so isn't independent of that hybrid's."], "members": [{"member": "(001)-2×1, at the two atoms of one dimer (bare Ge and bare Ge)", "r²SCAN+rVV10": -1.57, "HSE06-D3(BJ)": -1.7, "rev-vdW-DF2": -1.21, "RPBE": -0.78, "ωB97M-V on a cluster": -1.66}, {"member": "(110), at two bonded surface atoms (bare Ge and bare Ge)", "r²SCAN+rVV10": -1.51, "CCSD(T) on a cluster": -1.68, "HSE06-D3(BJ)": -1.69, "rev-vdW-DF2": -1.11, "RPBE": -0.47, "ωB97M-V on a cluster": -1.63}], "agreement": {"margin": 0.03, "all methods but RPBE and ωB97M-V on a cluster and CCSD(T) on a cluster": {"on_each_member's_sign": {"agree": 2, "disagree": 0}, "on_each_pair's_order": {"agree": 0, "disagree": 0, "too_close_to_tell": 1}}, "all methods": {"on_each_member's_sign": {"agree": 2, "disagree": 0}, "on_each_pair's_order": {"agree": 0, "disagree": 0, "too_close_to_tell": 1}}, "HSE06-D3(BJ) against r²SCAN+rVV10": {"on_each_member's_sign": {"agree": 2, "disagree": 0}, "on_each_pair's_order": {"agree": 0, "disagree": 0, "too_close_to_tell": 1}, "mean_difference": -0.155, "mean_absolute_difference_as_percent_of_the_mean_size": 10.1, "mean_absolute_difference_in_changes_between_members_as_percent_of_their_mean_size": 83.3}, "rev-vdW-DF2 against r²SCAN+rVV10": {"on_each_member's_sign": {"agree": 2, "disagree": 0}, "on_each_pair's_order": {"agree": 1, "disagree": 0}, "mean_difference": 0.38, "mean_absolute_difference_as_percent_of_the_mean_size": 24.7, "mean_absolute_difference_in_changes_between_members_as_percent_of_their_mean_size": 66.7}, "RPBE against r²SCAN+rVV10": {"on_each_member's_sign": {"agree": 2, "disagree": 0}, "on_each_pair's_order": {"agree": 1, "disagree": 0}, "mean_difference": 0.915, "mean_absolute_difference_as_percent_of_the_mean_size": 59.4, "mean_absolute_difference_in_changes_between_members_as_percent_of_their_mean_size": 416.7}, "ωB97M-V on a cluster against r²SCAN+rVV10": {"on_each_member's_sign": {"agree": 2, "disagree": 0}, "on_each_pair's_order": {"agree": 0, "disagree": 0, "too_close_to_tell": 1}, "mean_difference": -0.105, "mean_absolute_difference_as_percent_of_the_mean_size": 6.8, "mean_absolute_difference_in_changes_between_members_as_percent_of_their_mean_size": 50.0}}}]}